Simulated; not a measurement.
{"formula": "Rb3CeU2Se6", "space_group": "C2/m", "property": "effective masses", "method": {"name": "r²SCAN+rVV10 without spin–orbit coupling or phonons, as the bare bands' conductivity masses, averaged over each edge's carriers at 300 K", "program": "The DFT code and BoltzTraP2 26.3.1", "known_error": "We have no test on magnets or on bands as narrow as its holes', whose masses depend strongly on the functional, and whose real carriers often hop as small polarons."}, "notes": ["A carrier's mass is the harmonic mean over directions.", "The distance to the next band is the least at one k-point, among the states within 0.1 eV of the edge.", "A density-of-states mass is that of one band with both spins which would hold as many carriers.", "The moments are held in their order, which a real crystal may have lost at 300 K. Another order, even of nearly the same energy, can halve or double a heavy mass.", "Values are capped at 50 mₑ. A heavier mass is only rough, and the interpolation's noise can make it far too light.", "In reality an actinide's 5f bands are much changed by spin–orbit coupling and by correlation, which are left out, so the figures for any edge that is made of them are only a rough guide.", "Coordinates of k are in the reciprocal axes of the conventional cell.", "The remaining notes are on the crystal's structure and ground state.", "r²SCAN leaves the 4f electron of trivalent Ce at the Fermi level, which can make an insulator a metal. A partly filled 4f shell has several states in r²SCAN, and a calculation can end in one that is up to 0.1 eV per atom above the lowest.", "A partly filled 5f shell has several states in r²SCAN, and a calculation can end in one that is up to 0.1 eV per atom above the lowest, with another gap and another ranking of the magnetic orders.", "The ground state's moments on uranium are the spins alone, without the orbital moments that spin–orbit coupling brings. The real moments on uranium, and their order, may be quite different, or they may vanish.", "r²SCAN puts the filled 5f levels of uranium too high and the empty ones too low, so the real gap may be much wider than r²SCAN's.", "The ground state's two gaps alone don't show whether spin–orbit coupling has inverted the bands.", "With spin–orbit coupling a gap in r²SCAN+rVV10 is usually too narrow, unless the bands are inverted, so it needn't be nearer the real one than the gap without.", "r²SCAN+rVV10 can choose the wrong magnetic order, or give one to a crystal that really has none."], "caution": "Some of these results are doubtful; see the notes after them.", "structure": {"cell": {"a": 7.539, "b": 13.058, "c": 8.293, "beta": 107.65}, "sites": [["Rb", "2a", 0, 0, 0], ["Rb", "4g", 0, 0.3345, 0], ["Ce", "2d", 0, 0.5, 0.5], ["U", "4h", 0, 0.167, 0.5], ["Se", "4i", 0.2311, 0, 0.7024], ["Se", "8j", 0.2358, 0.3319, 0.7031]], "relaxed_in": "r²SCAN+rVV10", "starting_structure": "a calculated one from the Alexandria database"}, "values": {"electron_mass_mₑ": 0.5, "electron_masses_by_direction_mₑ": {"along a": 0.42, "along b": 0.43, "normal to the ab plane": 0.75}, "electron_density_of_states_mass_mₑ": 0.77, "effective_density_of_conduction_states_at_300_K_per_cm3": 1.7e+19, "conduction_bottom_at": "zone-boundary point k = (0.5, 0.5, −0.5)", "distance_to_the_next_conduction_band_of_its_spin_eV": 0.18, "distance_to_the_conduction_bottom_of_the_other_spin_eV": 0.36, "hole_mass_mₑ": 3.6, "hole_masses_by_direction_mₑ": {"along b": 2.5, "along a": 2.5, "normal to the ab plane": "over 50"}, "hole_density_of_states_mass_mₑ": 6.0, "effective_density_of_valence_states_at_300_K_per_cm3": 3.7e+20, "valence_top_at": "zone-boundary point k = (0, 1, 0)", "distance_to_the_next_valence_band_of_its_spin_eV": 0.0, "distance_to_the_valence_top_of_the_other_spin_eV": 2.19}, "ground_state": {"method": "r²SCAN+rVV10", "program": "dft", "energy_above_hull_meV_per_atom": 0, "magnetic_order": "ferromagnetic", "kind_of_order_is_decided_in_this_method": false}, "notes_on_the_results": {"notes": ["Spin–orbit coupling, which is left out, takes much of r²SCAN+rVV10's gap, so the real masses may be far from these, and even several times lighter.", "The conduction band comes within 0.02 eV of its bottom at the zone-boundary point k = (0, 1, 0) too.", "Holes, whose edge lies at the zone-boundary point k = (0, 1, 0): 2.45 mₑ along b, 2.49 along a and 58 normal to the ab plane, with a harmonic mean of 3.63. Their density-of-states mass, that of one band with both spins which would hold as many carriers as all their valleys do, is 6.02 mₑ. At the edge's own wavevector, the next band of its spin lies 0.12 eV lower. Among the states within 0.1 eV of the edge, that vertical distance falls to zero. The other spin's edge lies about 2.19 eV lower.", "HSE06 puts the valence top at zone-boundary point k = (0.5, 0.5, −0.5), so the holes' masses may differ from these.", "The gap of these bands, 0.30 eV, is well under HSE06's, 1.04, so their edges may be other states than the real ones, or have other shapes.", "The conduction band may be cerium's 4f, which r²SCAN misplaces.", "A check of the slopes at some points suggests that the interpolation makes the holes about 10% too heavy.", "The remaining notes are on the crystal's structure and ground state.", "The magnetic order is undecided, since an order that lay near or below parallel spins in rougher runs has no final run on this structure."]}, "run_times": {"this_property": ["r²SCAN+rVV10 single point with band energies, 5 runs (12 atoms, 100 k-points, spin-polarised): from 65 s (bands at 92 k-points) to 3.0 min (bands at 320 k-points) on 16 vCPUs (Intel Xeon), summing to 12 min.", "BoltzTraP2, band interpolation and Boltzmann transport (12 atoms, 12 bands, 609 irreducible k-points): 11 s on 4 vCPUs (AMD EPYC).", "Together these used 3.1 vCPU-hours."]}}